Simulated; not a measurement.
{"step": "Zr(C2H5)CpCl2* → ZrCpCl2* + C2H5*", "abbreviations": {"Cp": "cyclopentadienyl, C5H5"}, "face": "D0₂₃-ZrAl₃(110)", "about": "Part of a network of reactions for the thermal atomic layer deposition of ZrAl3 on itself. The slab was cut from the crystal at rev-vdW-DF2's lattice (a = 4.007, c = 17.296 Å), and is 8.6 Å thick, with its lowest 57% of atoms held and Al outermost. In rev-vdW-DF2 it had the lowest surface energy of 26 endings of 5 low-index faces that aren't polar, each in its smallest cell, at chemical potentials midway between those of the film's equilibria with its two neighbouring solids. In rev-vdW-DF2's tests of this slab with Cl, CO and an adatom, a finer k-mesh than the energies' moved an energy of adsorption by up to 0.03 eV (1.9%), a wider cell (where the site was the same) by 0.01 eV (0.7%), and more held layers by 0.05 eV (3.6%), where the percentages are of those energies' mean size. The film is taken to be this form of the crystal, though it may grow in another, or be amorphous.", "method": "Plane-wave PAW DFT in our DFT code. rev-vdW-DF2 made the structures and vibrations, from starts that learned potentials proposed, and r²SCAN+rVV10, optB88-vdW and RPBE are single points on those structures. optB88-vdW is close kin to rev-vdW-DF2, so their agreement shows little, and RPBE has no dispersion, so it binds large fragments too weakly. A star marks what is adsorbed. Each fragment is alone in its cell on a clean face, where a film that grows is crowded and rough. Energies are electronic, with no zero-point energy unless they say so. The slab is Al110Zr30, with its lowest 80 atoms held, in a cell of 2.45 nm² by 27.5 Å, with a dipole correction. Its k-mesh is 2×2 shifted for structures and 2×2 shifted for energies, which are extrapolated from a Gaussian smearing of 0.2 eV. Each energy had a search for lower electronic states. rev-vdW-DF2's also tested for a magnet, and the other methods have spin only where it found one. Wavenumbers are with the slab held still, so by the reduced mass the stretch of a bond to one of its atoms is too low, by up to about half where that atom is much the lighter. Reactants and products are each at their lowest found, and apart, from runs that aren't among those timed here. Atoms count as bonded within 1.22 times the sum of their covalent radii plus 0.1 Å, and hollows of different stacking aren't told apart.", "search": "The learned potential PET-MAD began 18 scans and 40 guesses with the bonds half made, and refined the lowest, which it also tried at 24 other places. Another learned potential climbed from 32 copies of the lowest tops. A second search began from a low pose of Zr(C2H5)CpCl2* that DFT had relaxed, and DFT also tried pulling that apart. DFT tried 6 of the lowest paths, and a lower one may exist. Moves between sites and conformers are taken to be faster than the step. One calculator jumped between all these structures, which is the likely cause of any warning on its trajectory's energy.", "known_errors": ["Against 15 barriers of small molecules on Ru, Rh, Ir and NiAl, derived from measurements (three are those of functionals that match molecular beams, one of them RPBE), the mean absolute error was 0.41 eV (46% of the mean size) in rev-vdW-DF2, 0.50 (55%) in r²SCAN+rVV10, 0.35 (39%) in optB88-vdW and 0.16 (18%) in RPBE. On average rev-vdW-DF2 put the 7 from the gas 0.56 eV (77%) too low, the 5 splittings on the surface 0.29 eV (31%) too low and the 3 recombinations 0.28 eV (22%) too high. In rev-vdW-DF2, 29 differences between them of over 0.2 eV (0.87 on average) were 58% off, and 86% had the right sign. So rev-vdW-DF2 missed our pass mark (0.2 eV and 25%, with differences under 50% off and 85% right in sign). RPBE met it. Trends between faces are barely tested. No measured case had a halogen, a precursor or a large ligand, or was on Mo or a silicide.", "In all 26 whole reactions that were checked against tabulated enthalpies (of metal halides, carbonyls and RuO₄), all four methods put the way from the gaseous precursor to the film too far uphill, by a mean 1.6 to 1.9 eV a molecule (47% to 57% of the mean size). Their spread doesn't show this error, and how it's shared among the steps is unknown.", "A random 162 steps were searched again on PET-MAD alone, about three times as hard and from another seed. In rev-vdW-DF2 its top was over 0.1 eV lower (about 14% of a typical barrier) in 24, and that much higher in 11. Only 10 of the lower ones were converged saddles that lead to the products, and those were at most 0.5 eV lower.", "As a test of the program alone, VASP made r²SCAN+rVV10 single points on the same structures for 1099 steps of smaller fragments without spin. Its barriers differed from our DFT code's by a mean 0.004 eV (0.6% of their mean size), and by at most 0.03."], "outcome": "The top is a saddle that was converged on DFT's forces, with a negative curvature along its mode. DFT relaxations from its two sides gave the structures before and after it. Those could stop at 0.05 eV/Å, so either may be a shelf and no true minimum. The Zr–C distance is already 2.92 Å in the minimum before this saddle, as such a bond is stretched in the reactant too.", "top_above_the_reactants_eV": {"rev-vdW-DF2": 0.02, "r²SCAN+rVV10": 0.04, "optB88-vdW": 0.01, "RPBE": -0.03, "range": "0.07 eV, of values near zero (0.03 eV without RPBE)"}, "reaction_energy_eV": {"rev-vdW-DF2": -0.53, "r²SCAN+rVV10": -0.48, "optB88-vdW": -0.52, "RPBE": -0.82, "range": "0.34 eV, 58% of their mean size (0.05 eV without RPBE)", "signs": "agree"}, "rates": {"about": "By transition-state theory, at kT/h over the highest in free energy of the top and the two sides, with no tunnelling, diffusion or count of equivalent paths. Where two fragments meet, a constant is per site, and is to be multiplied by both coverages. The adsorbate's atoms vibrate harmonically on a rigid slab, with imaginary modes and those under 50 cm⁻¹ raised to that, which understates the entropy of what is loosely bound.", "°C": [200, 300, 400], "forward": {"rev-vdW-DF2_zero_point_change_to_the_top_eV": -0.01, "rev-vdW-DF2_prefactor_over_the_top_at_300_°C_per_s": "3.7e+12", "log10_rate_constant_per_s": {"rev-vdW-DF2": [12.4, 12.4, 12.5], "r²SCAN+rVV10": [12.2, 12.3, 12.3], "optB88-vdW": [12.5, 12.5, 12.5], "RPBE": [12.9, 12.9, 12.8], "range": [0.7, 0.6, 0.5], "range_without_RPBE": [0.3, 0.2, 0.2]}}, "backward": {"rev-vdW-DF2_zero_point_change_to_the_top_eV": 0.01, "rev-vdW-DF2_prefactor_over_the_top_at_300_°C_per_s": "3.4e+11", "log10_rate_constant_per_s": {"rev-vdW-DF2": [5.7, 6.7, 7.4], "r²SCAN+rVV10": [5.9, 6.9, 7.6], "optB88-vdW": [5.8, 6.8, 7.5], "RPBE": [3.1, 4.5, 5.6], "range": [2.8, 2.4, 2.0], "range_without_RPBE": [0.2, 0.2, 0.2]}}}, "in_rev-vdW-DF2": {"apart": {"Zr(C2H5)CpCl2*": "Zr to 4 Al and 1 Zr; C to 1 Al; Cl to 1 Al (×2)", "ZrCpCl2*": "Zr to 5 Al; Cl to 1 Al (×2)", "C2H5*": "C to 1 Al"}, "along_the_path": {"before": {"eV_against_the_top_on_the_structures_mesh": -0.02, "parting_Zr1–C2_Å": 2.92, "bonded": "Zr to 4 Al and 1 Zr; C to 1 Al; Cl to 1 Al (×2)"}, "top": {"eV_against_the_top_on_the_structures_mesh": 0.0, "parting_Zr1–C2_Å": 3.3, "bonded": "Zr to 4 Al and 1 Zr; C to 1 Al; Cl to 1 Al (×2)"}, "after": {"eV_against_the_top_on_the_structures_mesh": -0.04, "parting_Zr1–C2_Å": 3.9, "bonded": "Zr to 4 Al and 1 Zr; C to 1 Al; Cl to 1 Al (×2)"}}, "at_the_top": {"bonds_to_the_slab_Å": {"Zr1–Al(s)": [3.12, 3.13, 3.28, 3.29], "Zr1–Zr(s)": [3.24], "C2–Al(s)": [2.06], "Cl19–Al(s)": [2.41], "Cl20–Al(s)": [2.37]}, "own_bonds_Å": {"C2–C5": 1.53, "Zr1–C9": 2.57, "Zr1–C11": 2.54, "C9–C11": 1.42, "Zr1–C13": 2.5, "C11–C13": 1.42, "Zr1–C15": 2.54, "C13–C15": 1.43, "Zr1–C17": 2.58, "C9–C17": 1.42, "C15–C17": 1.42, "Zr1–Cl19": 2.58, "Zr1–Cl20": 2.57}, "bader_charge_e": -1.15, "bader_charges_e": {"Zr1": 1.59, "C2": -0.63, "C5": 0.01, "C9": -0.14, "C11": -0.14, "C13": -0.19, "C15": -0.21, "C17": -0.11, "Cl19": -0.78, "Cl20": -0.78}, "work_function_eV": {"clean": 4.21, "with_it": 3.96}, "d_band_centre_of_the_bonded_atoms_when_clean_eV": 1.24, "largest_move_of_a_slab_atom_Å": 0.2, "wavenumbers_cm-1": "47i 44 56 61 67 83 102 110 135 149 162 186 200 229 231 240 251 268 293 307 397 506 587 590 785 797 804 828 830 876 893 906 931 988 998 1008 1050 1057 1118 1139 1207 1246 1347 1351 1362 1389 1422 1425 1435 1442 2893 2906 2942 2957 2985 3092 3108 3134 3162 3174", "structure_Å": "Zr1 0.00 0.00 1.78; C2 0.49 3.25 2.15; H3 1.48 3.72 2.02; H4 0.69 2.46 2.89; C5 -0.52 4.26 2.71; H6 -0.26 4.58 3.73; H7 -1.54 3.85 2.76; H8 -0.57 5.16 2.09; C9 -0.77 -0.21 4.22; H10 -0.02 -0.41 4.98; C11 -1.17 1.07 3.76; H12 -0.82 2.02 4.15; C13 -2.13 0.90 2.73; H14 -2.66 1.69 2.19; C15 -2.36 -0.50 2.59; H16 -3.16 -0.97 2.01; C17 -1.52 -1.18 3.51; H18 -1.45 -2.25 3.63; Cl19 2.43 0.59 2.44; Cl20 0.87 -2.40 2.10; Zr(s) 0.33 0.15 -1.44; Al(s) 0.23 2.69 0.19; Al(s) 2.60 1.09 0.09; Al(s) 0.43 -2.56 -0.22; Al(s) -2.06 -1.05 -0.31"}}, "notes": ["Whatever has over nine atoms other than H is in a wider cell than the rest. Each energy is taken against its own cell's clean slab."], "doubts": ["Some of these results are doubtful; see the notes after them."], "notes_on_the_results": {"doubts": ["Zr(C2H5)CpCl2* is 0.16 eV higher in rev-vdW-DF2 in the lowest pose found with no bond past the usual limit."]}, "run_times": ["a search for a fragment's poses with the learned potential PET-MAD (160 atoms): 1,622 s on 16 vCPUs (Intel Xeon).", "a search for a step's saddles with the learned potential PET-MAD, 2 runs (160 atoms): 2,351 to 3,369 s each on 16 vCPUs (AMD EPYC).", "rev-vdW-DF2 search for a saddle and its ends in our DFT code, with the learned potential PET-MAD choosing the steps, 4 runs (160 atoms): 1,565 to 3,570 s each on 16 vCPUs (AMD EPYC, Intel Xeon).", "rev-vdW-DF2 relaxation of a slab in our DFT code (140 atoms): 65 s on 16 vCPUs (AMD EPYC).", "rev-vdW-DF2 single point on a slab in our DFT code, with a search for lower electronic states, 3 runs (140 to 160 atoms): 54 to 376 s each on 16 vCPUs (AMD EPYC).", "r²SCAN+rVV10 single point on a slab in our DFT code, with a search for lower electronic states, 2 runs (140 to 160 atoms): 318 to 391 s each on 16 vCPUs (Intel Xeon).", "optB88-vdW single point on a slab in our DFT code, with a search for lower electronic states, 2 runs (140 to 160 atoms): 52 to 87 s each on 16 vCPUs (AMD EPYC, Intel Xeon).", "RPBE single point on a slab in our DFT code, with a search for lower electronic states, 2 runs (140 to 160 atoms): 33 to 52 s each on 16 vCPUs (AMD EPYC).", "searches for saddles and their ends with a learned potential, and not DFT (160 atoms): 29 s on one shared H100.", "rev-vdW-DF2 force constants of an adsorbate by finite differences in our DFT code, 4 runs (160 atoms): 1,008 to 1,856 s each on 16 vCPUs (AMD EPYC, Intel Xeon)."]}